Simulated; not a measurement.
{"formula": "HfIrAs", "space_group": "F-43m", "property": "orbital make-up of the electronic states", "method": {"name": "r²SCAN, with Löwdin's projections of the states", "program": "our DFT code", "known_error": "In our tests on 61 crystals, our DFT code and VASP agreed within 0.05 eV on a centre and 1 point on a share nine times in ten, but another choice of orbitals often changes a share by 10 to 60% of itself, and typically moves a centre by 0.1 eV, or by 0.3 for an early metal's d and 0.7 for a metal's p."}, "notes": ["Our DFT code projects the states on free atoms' orbitals, made orthogonal by Löwdin's method, and our own script averages over energy, so counts and shares are approximate.", "A shell's centre is the mean energy of the middle 80% of its filled states, over all its element's atoms, and its marks are the means around their 10% and 90% points. Its count includes its share of the bonds, so a formally empty shell has one too.", "Energies are from the Fermi level, and states are counted down to −12 eV, or −17 for Hf 5d, As 4s and As 4p. A shell may have gaps between its marks, so its centre is a mean and needn't be a level. Weight in a distant band can pull a mark far out, and the centre too.", "Densities of states are of both spins, and are converged to about 5%, except beside narrow peaks and in dips. Those at the Fermi level are averaged over about 0.1 eV, so beside a steep edge they take in its tail.", "The rest of the states lies in shells that aren't named, such as most elements' outer s, or in no orbital, as between the atoms. Most metals' empty p shells aren't projected on, so their neighbours' counts and shares take in part of that weight.", "These states are calculated without spin–orbit coupling, which would split Hf 5d and Ir 5d."], "caution": "The crystal's structure or ground state is in some doubt; see the notes after the results.", "values": {"filled_shells": {"Hf 5d": {"electrons_per_atom": 2.9, "centre_eV": -2.69, "lower_mark_eV": -7.1, "upper_mark_eV": -0.6}, "Ir 5d": {"electrons_per_atom": 8.0, "centre_eV": -3.04, "lower_mark_eV": -5.1, "upper_mark_eV": -1.3}, "As 4s": {"electrons_per_atom": 1.6, "centre_eV": -11.83, "lower_mark_eV": -12.4, "upper_mark_eV": -7.1}, "As 4p": {"electrons_per_atom": 3.7, "centre_eV": -4.07, "lower_mark_eV": -6.2, "upper_mark_eV": -0.9}}, "states_at_the_fermi_level_per_eV_per_atom": 0.005, "mean_states_per_eV_per_atom_in_ranges_from_the_fermi_level": {"−1.5 to 0 eV": 0.69, "−0.3 to 0 eV": 0.1, "0 to 0.3 eV": 0.002, "0 to 1.5 eV": 0.031}, "shares_at_the_fermi_level_percent": {"Hf 5d": 78, "As 4p": 13, "Ir 5d": 3, "the rest": 6}, "states_at_the_fermi_level_per_eV_per_atom_of_its_element": {"Hf 5d": 0.012, "Ir 5d": 0.001, "As 4s": 0.0, "As 4p": 0.002}}, "structure": {"cell": {"a": 6.098}, "sites": [["Hf", "4a", 0, 0, 0], ["Ir", "4c", 0.25, 0.25, 0.25], ["As", "4b", 0.5, 0.5, 0.5]], "relaxed_in": "r²SCAN", "starting_structure": "a calculated one from the Alexandria database"}, "ground_state": {"method": "r²SCAN", "program": "our DFT code", "energy_above_hull_meV_per_atom": 0, "magnetic_order": "none"}, "notes_on_the_results": {"notes": ["Within 1.5 eV of the Fermi level the density of states, per eV and atom and averaged over about 0.1 eV, is highest (1.22) at −0.95 eV. It stays above half of that from −1.68 to −0.43 eV, which reaches beyond those 1.5 eV. Within 1.5 eV of the Fermi level it is lowest (0.002) at +0.15 eV.", "The remaining notes are on the crystal's structure and ground state.", "The ground state's bands, in r²SCAN, touch or overlap only slightly, and that functional can close a real gap."]}, "run_times": {"this_property": ["Our DFT code, r²SCAN single point with density of states (3 atoms, 10×10×10 k-mesh, 19×19×19 k-mesh for the density of states): 18 s on 4 vCPUs (AMD EPYC)."]}}